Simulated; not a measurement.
{"formula": "ScNiRuIn", "space_group": "Pmmm", "property": "Bader charges", "method": {"name": "r²SCAN, with Bader's analysis of the density", "program": "our DFT code", "known_error": "In our tests on over 100 crystals, our DFT code's and VASP's mean charges of an element differed by 0.01 e in the median, and by about 0.3 e at most, in perchlorates, where our DFT code's match a calculation with all the electrons."}, "notes": ["A Bader charge is not an oxidation state: in a salt it's usually smaller, and in an alloy it also counts how the atoms share the space.", "Our own script averages the atoms' charges, and gives any maximum of the density on a bond between two like atoms of a non-metal or metalloid to those atoms.", "Electrons between the atoms, as in an electride, count as an atom's unless the density has a maximum there."], "values": {"mean_charges_e": {"Sc": 1.52, "Ni": -0.66, "Ru": -1.05, "In": 0.18}, "mean_basin_volumes_Å3": {"Sc": 10.0, "Ni": 15.7, "Ru": 20.1, "In": 16.9}}, "structure": {"cell": {"a": 3.336, "b": 4.247, "c": 4.424}, "sites": [["Sc", "1a", 0, 0, 0], ["Ni", "1d", 0.5, 0, 0.5], ["Ru", "1f", 0.5, 0.5, 0], ["In", "1g", 0, 0.5, 0.5]], "relaxed_in": "r²SCAN", "starting_structure": "a calculated one from the Alexandria database"}, "ground_state": {"method": "r²SCAN", "program": "our DFT code", "energy_above_hull_meV_per_atom": 0, "magnetic_order": "none"}, "run_times": {"this_property": ["Our DFT code, r²SCAN single point with Bader charges (4 atoms, 3,388 k-points): 44 s on 4 vCPUs (AMD EPYC)."]}}